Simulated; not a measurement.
{"material": "amorphous Ca₀.₉Sc₀.₁O₁.₀₅ on 4H-SiC", "family": "amorphous insulators on GaN and silicon carbide", "design": {"channel": "4H-SiC", "host": "Ca", "guest": "Sc", "share": 0.1, "nitrogen": 0}, "what": "one cell of amorphous Ca₀.₉Sc₀.₁O₁.₀₅", "formula": "Ca50Sc6O59", "method": "Quenched from the melt with the learned potential PET-MAD, which also gave the vibrations, and relaxed with its cell in r²SCAN (our DFT code). The gap with vibrations is from one snapshot, so its difference from the gap at rest is noisy. A gap is at Γ. It passes over one filled level for every 20 anions, and up to as many empty ones that are spread over fewer than ten atoms. The optical permittivity is from r²SCAN in VASP.", "check_against_measurements": {"summary": "Barriers for holes were compared with 18 photoemission values from three groups, mostly of simple oxides on GaN. A change of insulator within one group's values was 0.63 eV off, against 1.03 eV for predicting no change, but among the metal oxides alone it was hardly better than predicting no change. Barriers for electrons failed the same check (1.6 eV off, no better than no change), and oxynitrides, the interface's own dipole and the other properties are unchecked.", "properties": {"barrier for holes": {"bar": "missed, with an error in a change of 0.63 eV, where 0.5 was allowed and predicting no change gives 1.03", "least_change_taken_as_resolved": "0.65 eV"}}, "failed": {"barrier for electrons": "an error in a change of 1.63 eV, against a bar of 0.50 and 1.60 for predicting no change"}}, "known_limit": "Against 12 measured cases on GaN and SiC, ten of this method's conduction edges were within about 0.8 eV, as often high as low. MgO's was about 3 eV too low, and that of an oxide of Al and Ti 1.5 eV too high. So a change in the barrier for electrons between insulators was no better than predicting none.", "caveats": ["By our own rule, a cell is partly crystallised if its cations' strongest Bragg peak is over half a perfect crystal's. Glassy ones have 0.15 to 0.4 of it, and some lie between.", "The hybrid's gaps of these glasses can miss those of real films by about 2 eV either way. Silica's is 9.9 eV against a measured 8.9 (Afanas'ev and Stesmans, 2000), and MgO's barriers on GaN are 2.3 eV for holes and 0.1 for electrons, against a measured 1.2 and 2.8 (Supardan and colleagues, 2019)."], "quench_ps": 13.8, "partly_crystallised": false, "gap_ev": {"r2scan": 3.16, "hse06": 4.116, "dielectric_dependent_pbe0": 5.224, "dielectric_dependent_pbe0_with_vibrations": 4.86}, "cations": {"Ca": {"anions_around": 5.4, "median_bond_angstrom": 2.348}, "Sc": {"anions_around": 4.833, "median_bond_angstrom": 2.055}}, "largest_force_left_ev_angstrom": 0.146, "structure_from_learned_potential": {"lattice_angstrom": [[12.334, 0.0, 0.0], [0.0, 12.334, 0.0], [0.0, 0.0, 12.334]], "sites_fractional": [["Ca", 0.3016, 0.1574, 0.2039], ["Ca", 0.1871, 0.9201, 0.0671], ["Ca", 0.9265, 0.9367, 0.9548], ["Ca", 0.2603, 0.1366, 0.955], ["Ca", 0.3308, 0.78, 0.5676], ["O", 0.1623, 0.7184, 0.5502], ["O", 0.0036, 0.7745, 0.7564], ["O", 0.3834, 0.1191, 0.8102], ["Ca", 0.0998, 0.5809, 0.4599], ["Ca", 0.455, 0.0032, 0.6941], ["O", 0.4644, 0.319, 0.8902], ["O", 0.4866, 0.3857, 0.6325], ["Ca", 0.3725, 0.5683, 0.8142], ["O", 0.7054, 0.6852, 0.5805], ["O", 0.295, 0.9224, 0.6702], ["O", 0.2628, 0.2044, 0.5945], ["O", 0.414, 0.1622, 0.0511], ["O", 0.379, 0.8918, 0.0903], ["O", 0.683, 0.6844, 0.2973], ["Ca", 0.6001, 0.3709, 0.7795], ["O", 0.5168, 0.0545, 0.5264], ["Ca", 0.165, 0.8475, 0.7867], ["Ca", 0.6505, 0.5148, 0.2602], ["Ca", 0.6149, 0.3908, 0.4948], ["Ca", 0.6747, 0.9307, 0.9071], ["Ca", 0.8652, 0.2725, 0.3103], ["Ca", 0.87, 0.6664, 0.67], ["O", 0.0068, 0.282, 0.4867], ["Sc", 0.1511, 0.4086, 0.8662], ["Ca", 0.1427, 0.3615, 0.5897], ["O", 0.778, 0.9006, 0.0567], ["Ca", 0.3279, 0.8741, 0.2711], ["Ca", 0.5037, 0.0256, 0.1294], ["O", 0.9956, 0.5223, 0.6115], ["O", 0.7418, 0.3657, 0.9102], ["O", 0.2864, 0.3353, 0.2012], ["O", 0.5139, 0.5189, 0.4138], ["Ca", 0.3756, 0.4979, 0.5449], ["O", 0.2606, 0.4762, 0.9583], ["Ca", 0.3851, 0.3741, 0.0475], ["O", 0.4197, 0.0368, 0.3002], ["Ca", 0.6574, 0.1423, 0.6015], ["O", 0.8993, 0.252, 0.7352], ["Ca", 0.7738, 0.0763, 0.1287], ["Ca", 0.9095, 0.1536, 0.5823], ["O", 0.0306, 0.0531, 0.7147], ["O", 0.5489, 0.5459, 0.8464], ["O", 0.235, 0.4566, 0.7211], ["O", 0.6426, 0.0144, 0.2693], ["Ca", 0.932, 0.45, 0.0348], ["Ca", 0.944, 0.6903, 0.9196], ["O", 0.8179, 0.8963, 0.8048], ["Sc", 0.0105, 0.191, 0.8311], ["O", 0.1743, 0.2398, 0.8196], ["O", 0.1458, 0.8691, 0.2582], ["O", 0.8901, 0.8217, 0.5618], ["Ca", 0.6877, 0.5543, 0.955], ["Ca", 0.1246, 0.1295, 0.5021], ["O", 0.9992, 0.0144, 0.4596], ["Sc", 0.5061, 0.1673, 0.9044], ["O", 0.5379, 0.8884, 0.8009], ["O", 0.5221, 0.4322, 0.1518], ["Sc", 0.5339, 0.9521, 0.4016], ["O", 0.2221, 0.4433, 0.4456], ["O", 0.9877, 0.367, 0.2028], ["Ca", 0.1438, 0.3366, 0.3116], ["Ca", 0.8185, 0.9833, 0.4232], ["O", 0.7663, 0.4898, 0.1148], ["Ca", 0.0141, 0.2115, 0.0903], ["Ca", 0.4186, 0.4089, 0.2988], ["Ca", 0.1215, 0.6186, 0.712], ["O", 0.2244, 0.972, 0.8973], ["O", 0.5112, 0.2698, 0.3844], ["O", 0.9199, 0.1182, 0.9495], ["Ca", 0.2205, 0.076, 0.7283], ["O", 0.9936, 0.6087, 0.095], ["O", 0.9786, 0.6565, 0.3567], ["Ca", 0.8719, 0.4154, 0.5292], ["Ca", 0.0009, 0.7658, 0.1951], ["Ca", 0.8645, 0.43, 0.7845], ["Ca", 0.9006, 0.5287, 0.2474], ["O", 0.4311, 0.6431, 0.6317], ["O", 0.709, 0.2339, 0.2102], ["O", 0.0171, 0.326, 0.9328], ["Ca", 0.0628, 0.0357, 0.2781], ["O", 0.2644, 0.7141, 0.8607], ["O", 0.6392, 0.0993, 0.9913], ["O", 0.6119, 0.1756, 0.7706], ["O", 0.6649, 0.8715, 0.4495], ["O", 0.9213, 0.1239, 0.218], ["O", 0.432, 0.824, 0.4125], ["O", 0.8127, 0.6004, 0.8358], ["Ca", 0.7664, 0.1883, 0.8662], ["Ca", 0.3578, 0.293, 0.7318], ["Ca", 0.7229, 0.8404, 0.221], ["Ca", 0.3827, 0.857, 0.9027], ["O", 0.7464, 0.1869, 0.4455], ["O", 0.7922, 0.0206, 0.6161], ["O", 0.0501, 0.8164, 0.013], ["O", 0.1564, 0.0971, 0.1078], ["O", 0.7857, 0.4408, 0.375], ["O", 0.2004, 0.1577, 0.352], ["O", 0.0544, 0.5437, 0.8704], ["Ca", 0.3771, 0.1624, 0.4507], ["Ca", 0.6925, 0.8598, 0.6328], ["O", 0.7307, 0.427, 0.645], ["Sc", 0.6303, 0.1748, 0.3302], ["Ca", 0.5652, 0.6949, 0.4416], ["Ca", 0.6583, 0.3398, 0.0774], ["Ca", 0.6002, 0.5835, 0.6799], ["Ca", 0.8115, 0.7211, 0.4225], ["Ca", 0.0389, 0.8309, 0.4442], ["Ca", 0.1626, 0.6279, 0.9989], ["Sc", 0.923, 0.921, 0.6863], ["O", 0.8799, 0.8583, 0.3059]]}, "structure_after_r2scan": {"lattice_angstrom": [[11.993, 0.254, 0.986], [0.254, 12.358, -0.043], [0.986, -0.043, 12.041]], "sites_fractional": [["Ca", 0.2936, 0.1926, 0.1566], ["Ca", 0.258, 0.9118, 0.0742], ["Ca", 0.9592, 0.9194, 0.9307], ["Ca", 0.271, 0.0951, 0.9137], ["Ca", 0.3688, 0.7399, 0.6146], ["O", 0.2303, 0.6701, 0.5484], ["O", 0.0191, 0.7411, 0.8351], ["O", 0.4282, 0.1183, 0.7764], ["Ca", 0.1042, 0.6041, 0.4591], ["Ca", 0.4336, 0.9484, 0.7233], ["O", 0.4896, 0.2988, 0.9493], ["O", 0.4809, 0.3481, 0.6567], ["Ca", 0.3772, 0.5213, 0.7713], ["O", 0.7435, 0.7105, 0.5822], ["O", 0.2817, 0.8984, 0.6453], ["O", 0.1931, 0.2227, 0.547], ["O", 0.4044, 0.09, 0.0266], ["O", 0.4406, 0.8329, 0.0942], ["O", 0.7258, 0.6964, 0.3153], ["Ca", 0.5941, 0.3689, 0.7923], ["O", 0.4169, 0.0937, 0.5257], ["Ca", 0.182, 0.8452, 0.815], ["Ca", 0.6328, 0.536, 0.2544], ["Ca", 0.5992, 0.4196, 0.5179], ["Ca", 0.6887, 0.9039, 0.9127], ["Ca", 0.8266, 0.3011, 0.3281], ["Ca", 0.8952, 0.7218, 0.712], ["O", 0.9453, 0.3339, 0.48], ["Sc", 0.1474, 0.3859, 0.857], ["Ca", 0.0956, 0.3763, 0.58], ["O", 0.7979, 0.8602, 0.0391], ["Ca", 0.3726, 0.8117, 0.2793], ["Ca", 0.5049, 0.0026, 0.1372], ["O", 0.989, 0.5493, 0.6214], ["O", 0.7333, 0.371, 0.9291], ["O", 0.2692, 0.3696, 0.1667], ["O", 0.4909, 0.5011, 0.395], ["Ca", 0.3404, 0.5102, 0.5261], ["O", 0.2465, 0.4766, 0.9242], ["Ca", 0.3814, 0.4432, 0.0244], ["O", 0.3979, 0.9862, 0.3098], ["Ca", 0.5614, 0.1552, 0.6151], ["O", 0.9283, 0.2581, 0.7518], ["Ca", 0.788, 0.0775, 0.1346], ["Ca", 0.8103, 0.2497, 0.6187], ["O", 0.0546, 0.0142, 0.7743], ["O", 0.5066, 0.5591, 0.8789], ["O", 0.2266, 0.4353, 0.6913], ["O", 0.6373, 0.0185, 0.2879], ["Ca", 0.9218, 0.4345, 0.0353], ["Ca", 0.8698, 0.68, 0.9843], ["O", 0.832, 0.9079, 0.7685], ["Sc", 0.024, 0.1752, 0.8465], ["O", 0.1887, 0.2109, 0.7978], ["O", 0.1832, 0.8412, 0.2848], ["O", 0.9806, 0.823, 0.565], ["Ca", 0.6484, 0.5386, 0.9837], ["Ca", 0.0364, 0.1679, 0.4684], ["O", 0.1027, 0.0111, 0.5218], ["Sc", 0.5198, 0.1476, 0.9008], ["O", 0.569, 0.831, 0.7884], ["O", 0.5199, 0.4675, 0.1355], ["Sc", 0.4997, 0.9646, 0.4323], ["O", 0.2108, 0.4527, 0.4208], ["O", 0.9578, 0.375, 0.2022], ["Ca", 0.1113, 0.3723, 0.2924], ["Ca", 0.7868, 0.0402, 0.4105], ["O", 0.769, 0.5536, 0.1], ["Ca", 0.0188, 0.203, 0.1202], ["Ca", 0.3864, 0.4107, 0.2849], ["Ca", 0.1241, 0.6057, 0.7208], ["O", 0.3225, 0.9159, 0.8855], ["O", 0.4452, 0.2302, 0.2765], ["O", 0.9146, 0.1066, 0.9792], ["Ca", 0.2067, 0.0653, 0.6436], ["O", 0.9921, 0.6218, 0.0982], ["O", 0.9762, 0.6331, 0.3586], ["Ca", 0.8536, 0.5061, 0.5134], ["Ca", 0.0422, 0.7595, 0.2017], ["Ca", 0.8652, 0.4558, 0.7831], ["Ca", 0.8743, 0.5588, 0.2463], ["O", 0.4939, 0.5962, 0.6178], ["O", 0.7009, 0.2367, 0.2055], ["O", 0.039, 0.2948, 0.9613], ["Ca", 0.0648, 0.0091, 0.2676], ["O", 0.2832, 0.6859, 0.7985], ["O", 0.6455, 0.0816, 0.9918], ["O", 0.6584, 0.1919, 0.7611], ["O", 0.621, 0.9772, 0.5353], ["O", 0.9046, 0.124, 0.2705], ["O", 0.4679, 0.8067, 0.4408], ["O", 0.7728, 0.6238, 0.8429], ["Ca", 0.7781, 0.1923, 0.884], ["Ca", 0.3255, 0.2616, 0.6623], ["Ca", 0.7431, 0.8425, 0.2242], ["Ca", 0.4279, 0.7584, 0.9124], ["O", 0.6692, 0.2237, 0.4548], ["O", 0.8703, 0.0746, 0.561], ["O", 0.1158, 0.8222, 0.0254], ["O", 0.1605, 0.0743, 0.0905], ["O", 0.7442, 0.4688, 0.3823], ["O", 0.1496, 0.1806, 0.3035], ["O", 0.0222, 0.5005, 0.8662], ["Ca", 0.3037, 0.1405, 0.3983], ["Ca", 0.7048, 0.8821, 0.6504], ["O", 0.7312, 0.4366, 0.6569], ["Sc", 0.5908, 0.1831, 0.3238], ["Ca", 0.6026, 0.676, 0.4671], ["Ca", 0.603, 0.3084, 0.0814], ["Ca", 0.634, 0.629, 0.7294], ["Ca", 0.8699, 0.7674, 0.4343], ["Ca", 0.1685, 0.8476, 0.4919], ["Ca", 0.131, 0.638, 0.9595], ["Sc", 0.9605, 0.971, 0.6429], ["O", 0.8968, 0.8896, 0.2951]]}, "run_times": ["r²SCAN and HSE06 on the channel's crystal in our DFT code (8 atoms): 8 s on 16 vCPUs (Intel Xeon).", "melt, quench and vibrations of the glass with PET-MAD, 6 runs (115 atoms): 2,684 to 2,909 s each on 4 vCPUs (AMD EPYC).", "r²SCAN relaxation of the glass in our DFT code, 6 runs (115 atoms): 146 to 559 s each on 16 vCPUs (AMD EPYC, Intel Xeon).", "levels of the glass in our DFT code, once with HSE06 and twice with dielectric-dependent PBE0, 6 runs (115 atoms): 338 to 557 s each on 16 vCPUs (AMD EPYC, Intel Xeon).", "melt and quench of the insulator on the channel with PET-MAD, 10 runs (295 atoms): 693 to 1,524 s each on 16 vCPUs (AMD EPYC, Intel Xeon).", "r²SCAN relaxation of the stack in our DFT code, 10 runs (391 atoms): 559 to 1,238 s each on 16 vCPUs (AMD EPYC, Intel Xeon)."]}